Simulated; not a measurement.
{"material": "amorphous Sb₂₇Si₁₉Se₅₄", "nominal_atomic_percent": {"Sb": 27.0, "Se": 54.0, "Si": 19.0}, "how_its_cells_were_made": "A learned potential (a NEP) cooled 6 melts of about 100 atoms (starting temperature 1200 K) at 0.7 K/ps, under 0.3 GPa, and another, PET-MAD, annealed them. VASP, in r²SCAN+rVV10 without spin, then relaxed each glass's atoms and volume at 0 K. The melts were cooled under a load, which was chosen to bring six trial glasses near their measured densities. So fast a quench leaves more disorder than a real glass has, and the composition may really crystallise or unmix.", "cell": "Number 5 of 6. One cell's values scatter about the glass's.", "atoms_in_the_cell": {"Sb": 26, "Se": 53, "Si": 19}, "structure": {"method": "A learned potential's quench, last relaxed in r²SCAN+rVV10 by our DFT code.", "cubic_cell_side_angstrom": 14.464, "positions_angstrom": {"Sb": [[1.17, 7.3, 10.78], [6.95, 2.46, 5.91], [0.56, 1.44, 2.0], [6.97, 6.47, 4.86], [3.32, 1.51, 3.24], [7.09, 4.12, 8.19], [10.88, 6.25, 3.55], [11.29, 4.66, 14.0], [5.69, 7.28, 13.22], [4.48, 7.87, 4.79], [11.86, 8.7, 8.69], [5.54, 12.98, 9.25], [8.75, 6.23, 7.16], [3.31, 12.24, 1.99], [8.71, 8.17, 3.32], [11.25, 2.53, 7.42], [5.95, 4.22, 3.52], [5.43, 14.23, 1.97], [8.85, 0.95, 7.58], [4.37, 4.91, 7.92], [3.64, 4.04, 5.23], [12.22, 2.02, 0.35], [9.61, 7.39, 12.79], [9.43, 4.54, 1.77], [4.38, 2.1, 7.27], [10.7, 2.18, 2.82]], "Se": [[13.22, 6.18, 0.46], [0.71, 13.23, 7.72], [4.51, 7.88, 2.17], [6.9, 5.91, 11.26], [12.3, 7.04, 10.74], [0.82, 10.8, 12.62], [1.04, 10.31, 5.55], [4.9, 4.97, 14.11], [7.24, 12.11, 7.48], [5.92, 8.53, 8.0], [2.44, 4.98, 11.08], [8.88, 9.27, 11.04], [14.22, 4.67, 8.34], [2.24, 7.68, 7.46], [2.17, 7.51, 13.85], [1.06, 9.69, 1.84], [1.33, 6.2, 3.09], [14.09, 14.14, 12.03], [1.42, 3.38, 0.45], [11.13, 12.08, 11.32], [7.8, 7.67, 0.19], [1.65, 1.67, 9.68], [4.11, 10.82, 14.41], [7.77, 2.69, 13.25], [10.62, 0.76, 13.17], [11.05, 9.29, 13.94], [6.37, 13.59, 4.35], [14.07, 10.05, 9.14], [3.35, 8.73, 10.83], [3.69, 11.21, 7.82], [5.54, 10.29, 4.64], [14.11, 13.28, 3.94], [5.98, 11.1, 10.97], [8.55, 0.89, 2.06], [9.88, 4.66, 5.44], [3.09, 14.07, 5.04], [5.01, 2.59, 11.12], [12.42, 9.95, 3.38], [9.32, 9.34, 5.62], [12.75, 12.55, 0.4], [7.85, 14.24, 10.78], [0.21, 1.86, 6.16], [10.5, 4.23, 9.3], [8.31, 11.81, 13.87], [13.61, 3.53, 3.25], [12.38, 0.79, 9.07], [13.45, 3.66, 11.6], [1.98, 13.87, 0.29], [11.91, 11.62, 6.43], [13.07, 7.59, 6.68], [5.32, 14.02, 13.12], [9.94, 14.22, 5.55], [9.75, 12.09, 2.93]], "Si": [[13.54, 11.25, 4.89], [10.68, 10.84, 4.62], [0.32, 8.96, 7.27], [0.01, 0.89, 8.24], [2.3, 7.73, 1.72], [2.06, 9.78, 14.24], [8.57, 13.88, 3.79], [6.15, 4.11, 12.44], [0.12, 4.82, 1.68], [0.91, 14.19, 5.66], [6.96, 12.65, 12.27], [12.05, 13.51, 12.89], [0.8, 3.73, 10.18], [0.26, 12.73, 13.7], [6.51, 1.2, 12.08], [3.73, 8.98, 8.64], [5.72, 10.53, 6.87], [9.85, 10.64, 12.56], [12.56, 4.91, 9.92]]}}, "density": {"method": "The volume that VASP's r²SCAN+rVV10 gave after the learned potential's quench.", "known_error": "It was about 4% under the measured density in 32 chalcogenide glasses and films.", "g_per_cm3": 4.33}, "thermal_conductivity": {"method": "Calculated by the harmonic theory of Allen and Feldman, in r²SCAN+rVV10 without spin, by our plane-wave PAW DFT code. That relaxed the cell's atoms again at its volume, to 0.003 eV/Å, and found its force constants by perturbation theory, at 300 eV and Γ. They were interpolated to 4×4×4 wavevectors. The long-ranged forces of the Born charges are left out in this cell, where the filled and empty levels at that k-point, which may be a defect's, lie within 0.5 eV, and the levels there are smeared by 0.05 eV. A mode's diffusivity sums its couplings to the others by the heat flux, and we gave that sum's delta function a Gaussian's standard deviation of 0.44 meV, which is four spacings of the lower half of the modes. The modes have Bose–Einstein statistics, and the structure is frozen at every temperature. Anharmonicity, the long free paths of sound waves, any electrons' heat and a film's interfaces are left out.", "known_error": "It usually reads low, and it failed its check on changes. For about 35 chalcogenide glasses and films at room temperature, it gave a median of about 0.75 of the measured value, and 0.6 to 1.15 for eight in ten. Most bulk selenides read about 0.7, as did Ge₂Sb₂Te₅, the best-measured film, while one laboratory's films and two Te-rich glasses mostly read high. It followed the changes among bulk Ge–Ga–Se glasses, but among like tellurides it did worse than assuming none. Other temperatures are unchecked, and many such glasses soften or crystallise below 600 K.", "at_300_k_w_per_m_k": 0.126, "along_x_y_and_z_at_300_k_w_per_m_k": [0.132, 0.15, 0.097], "by_temperature_w_per_m_k": {"100 K": 0.115, "150 K": 0.121, "200 K": 0.124, "250 K": 0.125, "300 K": 0.126, "400 K": 0.128, "500 K": 0.128, "600 K": 0.128}}, "run_times": ["r²SCAN+rVV10 relaxation, perturbation theory and Allen–Feldman sums in our DFT code (98 atoms): 949 s on 16 vCPUs (AMD EPYC)."]}